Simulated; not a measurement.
{"formula": "Rb4Pu3SnTe8", "space_group": "R-3m", "property": "magnetic ground state among collinear orders", "method": {"name": "r²SCAN+rVV10", "program": "dft", "known_error": "On compounds of Ce, Yb and the actinides in our tests, it told rightly whether a magnet has a net moment or is an antiferromagnet in 29 of 41, and gave moments to 30 of 43 that have no magnetic order."}, "notes": ["The moments are spins alone, and a site's is that within a sphere whose radius is about 0.4 of its atom's shortest bond.", "A label such as Te1 counts that element's sites, in the structure's order.", "The values with spin–orbit coupling rest on a further run, with no atom moved and the spins started along c. All the others leave it out. A small change in an actinide's spin doesn't show that the coupling matters little.", "The polarisation is averaged over about 0.1 eV.", "A partly filled 5f shell has several states in r²SCAN, and a calculation can end in one that is up to 0.1 eV per atom above the lowest, with another gap and another ranking of the magnetic orders. In our tests, r²SCAN's volumes for metals with moments on plutonium ran from 6% too small to 10% too large.", "The moments on plutonium are the spins alone, without the orbital moment, which opposes the spin and is usually as large or larger. The real moments on plutonium, and their order, may be quite different, and in many such metals they vanish. With five 5f electrons plutonium's real moment is about 1 μB at most, and with six it is zero, so a larger spin here doesn't mean a larger real moment.", "r²SCAN+rVV10 can give a metal moments that are too large, or that the real one lacks, and can choose the wrong order."], "caution": "Some of these results are doubtful; see the notes after them.", "structure": {"cell": {"a": 9.207, "c": 25.017}, "sites": [["Rb", "3a", 0, 0, 0], ["Rb", "9e", 0.5, 0, 0], ["Pu", "9d", 0.5, 0, 0.5], ["Sn", "3b", 0, 0, 0.5], ["Te", "6c", 0, 0, 0.2338], ["Te", "18h", 0.1629, 0.8371, 0.0995]], "relaxed_in": "r²SCAN+rVV10", "starting_structure": "a calculated one from the Alexandria database"}, "values": {"magnetic_order": "ferromagnetic", "kind_of_order_is_decided_in_this_method": false, "net_moment_μB_per_formula_unit": 14.04, "magnetisation_T": 0.27, "site_moments_μB": {"Pu": 4.83, "Te1": -0.11, "Te2": -0.1}, "spin_polarisation_at_fermi_level_percent": 81, "with_spin_orbit": {"sizes_of_spin_moments_μB": {"Pu": 4.63}, "net_spin_moment_μB_per_formula_unit": 13.64}, "without_it_on_the_same_k_points": {"sizes_of_spin_moments_μB": {"Pu": 4.83}, "net_spin_moment_μB_per_formula_unit": 14.06}, "list_of_orders": [{"order": "spins opposed in none of the Pu–Pu pairs at 4.60 Å and all at 8.75 Å", "energy_meV_per_magnetic_atom": -0.1}, {"order": "parallel spins", "energy_meV_per_magnetic_atom": 0}, {"order": "spins opposed in 2/3 of the Pu–Pu pairs at 4.60 Å and 2/3 at 8.75 Å", "energy_meV_per_magnetic_atom": 9.2}, {"order": "spins opposed in 2/3 of the Pu–Pu pairs at 4.60 Å and half at 8.75 Å", "energy_meV_per_magnetic_atom": 14.3}]}, "ground_state": {"method": "r²SCAN+rVV10", "program": "dft", "energy_above_hull_meV_per_atom": 21}, "notes_on_the_results": {"notes": ["By their coarse meshes of k-points, the list's energies can be several meV off.", "The magnetic order is undecided, since the lowest states are too close to rank with confidence. One of them has opposed spins and no net moment, and the values are for another.", "No state is clearly lower than this one, of those found from five collinear starts. The list's distances and energies, per Pu, are from rougher runs with fewer k-points, on the structure relaxed from parallel spins. With the full k-points, and relaxed only where that promised a gain, the best other state lies 0.3 meV per Pu lower. That is so slight that parallel spins are shown by convention. The list leaves out further states, from +14.5 up.", "The minority spin has a gap of 2.06 eV, with the Fermi level within 0.05 eV of its lower edge. DFT can miss strong correlation in the 5f bands of plutonium, so the real states at the Fermi level may be quite different."]}}